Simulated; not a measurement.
{"formula": "TlNbB2O6", "space_group": "Pna2_1", "property": "band gap under pressure", "method": {"name": "r²SCAN, from cells of slightly less and more volume with the shape and atoms relaxed, at 0 K", "program": "dft", "known_error": "In our tests of r²SCAN on nine mostly stiff crystals without moments, the gap's dE/d ln V was on average 1.0 eV from the measured one and its dE/dP 7 meV per GPa, though a soft crystal's error per GPa can be many times that."}, "notes": ["The slopes leave out spin–orbit coupling, which can change them.", "The remaining notes are on the crystal's structure and ground state.", "In a wide-gap oxide of Ti, V, Nb, Ta, Mo or W, the gap in r²SCAN is typically 0 to 15% below the measured edge of absorption, by our tests.", "With spin–orbit coupling a gap in r²SCAN is usually too narrow, so it needn't be nearer the real one than the gap without."], "caution": "Some of these results are doubtful; see the notes after them.", "values": {"gap_slope_with_pressure_meV_per_GPa": -4.0, "gap_slope_with_log_volume_eV": 0.15, "least_direct_gap_slope_with_log_volume_eV": null, "hydrostatic_bulk_modulus_GPa": 37.7}, "structure": {"cell": {"a": 7.796, "b": 7.427, "c": 9.462}, "sites": [["Tl", "4a", -0.0071, 0.236, 0], ["Nb", "4a", 0.1622, 0.2613, 0.3869], ["B", "4a", 0.2128, 0.9212, 0.1742], ["B", "4a", 0.2361, 0.0925, 0.6769], ["O", "4a", 0.0633, 0.692, 0.8874], ["O", "4a", 0.1479, 0.0607, 0.2508], ["O", "4a", 0.1551, 0.0896, 0.5504], ["O", "4a", 0.2149, 0.7534, 0.2411], ["O", "4a", 0.2278, 0.4374, 0.2447], ["O", "4a", 0.2321, 0.4423, 0.5394]], "relaxed_in": "r²SCAN", "starting_structure": "a measured one from the Crystallography Open Database"}, "ground_state": {"method": "r²SCAN", "program": "dft", "energy_above_hull_meV_per_atom": 0, "band_gap_eV": 3.91, "band_gap_with_spin_orbit_eV": 3.8, "magnetic_order": "none"}, "notes_on_the_results": {"notes": ["With 2% less and more volume (steps of 0.02 in ln V), and the shape and atoms relaxed, the pressure changes by +0.81 and −0.70 GPa, which is a bulk modulus of 37.7 GPa. Each 1% of volume changes a by 0.39%, b by 0.29% and c by 0.31%.", "The r²SCAN gap changes by −5 meV when squeezed and by +1 meV when stretched, so dE/d ln V is 0.15 eV and dE/dP is −4.0 meV per GPa. The two sides differ, so that slope is rough.", "The least direct gap changes by −24 meV when squeezed and by −39 meV when stretched. Those make no single slope. The squeezed side alone gives a dE/d ln V of 1.21 eV and the stretched side −1.94, and neither counts as a result.", "A slope of under 1 eV in the volume is within the method's error, so even its sign is unsure.", "The remaining notes are on the crystal's structure and ground state.", "The ground state's band edges weren't searched for again with spin–orbit coupling, so its gap with that may be too wide."]}, "run_times": {"this_property": ["r²SCAN relaxation in a fixed cell, 8 runs (40 atoms, 72 k-points): from 29 s (1 step) to 1.7 min (8 steps) on 16 vCPUs (Intel Xeon), summing to 9.5 min.", "r²SCAN single point with band energies, 3 runs (40 atoms, 3×3×3 k-mesh, bands at 34 k-points): 15 to 28 s each on 16 vCPUs, summing to 65 s.", "Together these used 2.8 vCPU-hours."]}}